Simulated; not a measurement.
{"formula": "LaPdGeP", "space_group": "P4/nmm", "property": "optical response and colour of a metal", "method": {"name": "r²SCAN", "program": "dft", "known_error": "In our tests on 21 metals, its reflectance near 633 nm missed the measured one by 4 percentage points in the median, but by 19 to 28 in copper, TiN and AuAl₂, and in an earlier test by 38 in VN."}, "notes": ["The spectrum is that of independent particles, without local fields or spin–orbit coupling. The free electrons' damping isn't calculated, but taken as 0.1 eV. The transitions between bands are smeared by 0.1 eV, and their lifetimes, which would smooth peaks and dips, are left out.", "A reflectance is a flat surface's at normal incidence, and the colour is that of its mirror reflection in daylight. They and ε are means over polarisations. The film is free-standing and has that mean ε, and the sunlight is AM1.5G. The sphere is far smaller than the wavelength, and a value for a range is a mean over photon energy.", "r²SCAN misplaces the f levels of La, so the transitions from or to them are unreliable.", "The lowest plasmon is taken as the first energy at which ε₁ rises through zero with an ε₂ under 2, or under 5 if that zero is sharp. The strongest peak of energy loss can lie far higher. Over 8 eV ε₁ often grazes zero, so the plasmon can be many eV wide, and another zero could have counted. Its energy hasn't been tested against measurement."], "structure": {"origin_choice": 2, "cell": {"a": 4.221, "c": 9.65}, "sites": [["La", "2c", 0.25, 0.25, 0.3139], ["Pd", "2a", 0.75, 0.25, 0], ["Ge", "2c", 0.25, 0.25, 0.8628], ["P", "2c", 0.25, 0.25, 0.6241]], "relaxed_in": "r²SCAN", "starting_structure": "a calculated one from the Alexandria database"}, "values": {"unscreened_plasma_energy_of_free_electrons_eV": 3.77, "least_unscreened_plasma_energy_over_polarisations_eV": 2.1, "polarisation_of_plasmon_and_onset": "across c", "lowest_plasmon_eV": 15.28, "interband_onset_eV": null, "reflectance_percent": {"450 nm": 46, "550 nm": 38, "633 nm": 33, "650 nm": 32}, "permittivity_at_633_nm": {"ε1": 11, "ε2": 7.4}, "interband_ε2": {"0.5 eV": 22, "0.75 eV": 10, "1 eV": 7.1, "1.25 eV": 6.8, "1.5 eV": 5.8, "2 eV": 7.9, "3 eV": 10, "5 eV": 7.9}, "colour_CIELAB": {"L*": 68, "a*": -3, "b*": -8, "C*": 8}, "sunlight_absorbed_by_an_opaque_piece_percent": 57, "daylight_through_a_10_nm_film_percent": 33, "width_of_hyperbolic_range_eV": 0.0, "absorption_of_a_small_sphere_in_water_um2_per_um3": {"400 to 700 nm": 11, "700 to 1350 nm": 11}, "mean_interband_ε2_from_800_to_2500_nm": 9.1}, "ground_state": {"method": "r²SCAN", "program": "dft", "energy_above_hull_meV_per_atom": 47, "magnetic_order": "none"}, "notes_on_the_results": {"notes": ["The free electrons' plasma energy is 3.77 eV (4.4 across c and 2.1 along c). The plasmon is given for light polarised across c, where the crystal conducts best. That polarisation's ε₁ first rises through zero at 1.31 eV, but with an ε₂ of 6.5 that is too damped to count as a plasmon. The lowest zero that is sharp, or has little loss, is the plasmon at 15.28 eV.", "Up to 8 eV, the mean ε₂ of the transitions between bands has local peaks of 17 at 2.6 eV, 13 at 3.6 eV and 8.4 at 6.5 eV. For light polarised across c, the ε₂ of the transitions between bands is already over 1 at 0.3 eV, the lowest energy that is looked at, so no onset is given. A clear window, in which it stays under 1 just above the plasmon, is looked for only where the plasmon lies under 5 eV.", "At 633 nm, by axis, ε is 6.6 + 5.2i across c and 21 + 12i along c. Depending on the polarisation, it reflects 26% across c and 45% along c, a contrast of 19 points.", "Between 0.5 and 5 eV, a small sphere of it in water absorbs with its most prominent peak at 1.15 eV, where its cross-section for each volume is 15 μm² per μm³ and ε is −3.1 + 6.2i for the polarisation that absorbs most. By 5 eV that cross-section has risen further, to 59. The sphere's plasmon needs ε₁ near −3.5 and a small ε₂.", "From 3.60 eV to 5.62 eV, ε₁ is negative for one polarisation and positive for another, and that is the widest of several such stretches. But to count as hyperbolic it has to be larger in size than ε₂ in both, and no such range is 0.05 eV wide. Within that stretch it comes nearest at 4.60 eV, where ε is 2.5 + 10i across c and −2.4 + 9.5i along c."]}, "run_times": {"this_property": ["r²SCAN single point with independent-particle optics (8 atoms, 384 k-points, 192-point k-mesh for the optics, 134 bands, k·p interpolation between the k-points): 68 s on 4 vCPUs (AMD EPYC)."]}}